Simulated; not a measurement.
{"formula": "KSb5S8", "space_group": "Pc", "property": "the gap and the moments in a hybrid functional", "method": {"name": "a hybrid functional, starting from the crystal as relaxed in r²SCAN+rVV10", "program": "dft", "settings": {"hybrid": "r2SCAN0"}, "run_in": "r²SCAN0", "as_run": ["The DFT code calculated the crystal as relaxed in r²SCAN+rVV10, with no atom moved, in r²SCAN0, which has 25% exact exchange at every range, with the rest of exchange and correlation from r²SCAN."], "in_general": "Bands and any moments are made self-consistent in the hybrid from the ground state's magnetic order, with atoms held and without spin–orbit coupling. The less a crystal screens, the more exact exchange it needs. In our tests against 125 nonmagnetic solids' measured gaps, HSE06 was mostly nearer where PBE0 gave under 5 eV, which averaged 0.5 too wide. PBE0 was nearer above. Beyond 6.5 eV both fell short. The DFT code gives the levels and the moments, and our own scripts find the band edges among them."}, "notes": ["The DFT code calculated the crystal as relaxed in r²SCAN+rVV10, with no atom moved, in r²SCAN0, which has 25% exact exchange at every range, with the rest of exchange and correlation from r²SCAN."], "values": {"band_gap_by_r²SCAN0_in_eV": 3.0}, "structure": {"cell": {"a": 8.183, "b": 19.437, "c": 12.074, "beta": 131.16}, "sites": [["K", "2a", 0, 0.0507, 0], ["K", "2a", 0.0763, 0.441, 0.2703], ["Sb", "2a", 0.0549, 0.1294, 0.734], ["Sb", "2a", 0.2591, 0.2606, 0.2551], ["Sb", "2a", 0.2812, 0.2274, 0.5612], ["Sb", "2a", 0.4449, 0.3709, 0.0579], ["Sb", "2a", 0.4847, 0.0457, 0.4684], ["Sb", "2a", 0.5005, 0.4574, 0.7193], ["Sb", "2a", 0.6723, 0.1505, 0.2956], ["Sb", "2a", 0.68, 0.214, 0.0029], ["Sb", "2a", 0.8725, 0.2888, 0.8129], ["Sb", "2a", 0.9149, 0.3519, 0.5328], ["S", "2a", 0.0357, 0.1587, 0.2137], ["S", "2a", 0.0596, 0.4011, 0.8543], ["S", "2a", 0.077, 0.1105, 0.5429], ["S", "2a", 0.0961, 0.4606, 0.5517], ["S", "2a", 0.2483, 0.2781, 0.7317], ["S", "2a", 0.2973, 0.2243, 0.0818], ["S", "2a", 0.413, 0.0817, 0.9563], ["S", "2a", 0.4718, 0.4033, 0.2644], ["S", "2a", 0.513, 0.3423, 0.6034], ["S", "2a", 0.5118, 0.0355, 0.2797], ["S", "2a", 0.5509, 0.4927, 0.0547], ["S", "2a", 0.6286, 0.1972, 0.4648], ["S", "2a", 0.6517, 0.1661, 0.8058], ["S", "2a", 0.8562, 0.323, 0.0057], ["S", "2a", 0.8681, 0.0172, 0.6853], ["S", "2a", 0.914, 0.2936, 0.3518]], "relaxed_in": "r²SCAN+rVV10", "starting_structure": "a calculated one from the Materials Project"}, "notes_on_the_results": {"notes": ["Band gap (r²SCAN0): 3.00 eV, indirect, from a point near k = (0.26, 0, 0.16) to a point near k = (0.17, 0.03, 0.15). At their nearest, the two edges' k-points lie 0.09 Å⁻¹ apart. The least direct gap is 3.02 eV, at a point near k = (0.23, 0.06, 0.14). r²SCAN+rVV10's own gap is 1.77 eV, and its least direct gap is 1.79 eV. Here k is in the reciprocal axes of the conventional cell."]}, "run_times": {"this_calculation": ["r²SCAN0 single point with band energies (56 atoms, 4 k-points, bands at 9 k-points): 8.2 min on 32 vCPUs (AMD EPYC)."]}}